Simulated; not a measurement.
{"formula": "Cs2LiNbSe4", "space_group": "Fddd", "property": "electric field gradients and quadrupole couplings", "method": {"name": "r²SCAN+rVV10", "program": "dft", "known_error": "In our tests on 74 crystals, 83 quadrupole couplings of various elements lay typically 10% from the measured ones, and within 25% four times in five, though small ones can be far off."}, "notes": ["The gradients are for atoms at rest. Vzz is the tensor's principal value of largest size. A coupling is the size of eQVzz/h, for the isotope's tabulated quadrupole moment Q (Stone, IAEA, INDC(NDS)-0833, 2021).", "The remaining notes are on the crystal's structure and ground state.", "The gap in r²SCAN+rVV10 is typically 20 to 30% too narrow, by our tests."], "caution": "Some of these results are doubtful; see the notes after them.", "structure": {"origin_choice": 2, "cell": {"a": 6.191, "b": 14.155, "c": 25.219}, "sites": [["Cs", "16g", 0.125, 0.125, 0.4466], ["Li", "8a", 0.125, 0.125, 0.125], ["Nb", "8b", 0.125, 0.125, 0.625], ["Se", "32h", 0.1049, 0.2783, 0.9292]], "relaxed_in": "r²SCAN+rVV10", "starting_structure": "a calculated one from the Open Quantum Materials Database"}, "values": {"sites": {"Cs": {"Vzz_1e21_V_per_m2": 2.58, "asymmetry": 0.09, "isotope": "133Cs", "quadrupole_coupling_size_MHz": 0.214, "highest_NQR_line_MHz": 0.046}, "Li": {"Vzz_1e21_V_per_m2": -0.046, "asymmetry": 0.35, "isotope": "7Li", "quadrupole_coupling_size_MHz": 0.045, "highest_NQR_line_MHz": 0.023}, "Nb": {"Vzz_1e21_V_per_m2": 1.2, "asymmetry": 0.85, "Vzz_axis": "along c", "isotope": "93Nb", "quadrupole_coupling_size_MHz": 9.27, "highest_NQR_line_MHz": 1.45}, "Se": {"Vzz_1e21_V_per_m2": 1.1, "asymmetry": 0.21}}}, "ground_state": {"method": "r²SCAN+rVV10", "program": "dft", "energy_above_hull_meV_per_atom": 0, "magnetic_order": "none"}, "notes_on_the_results": {"notes": ["By Löwdin's projections, Nb's d orbitals hold 3.95 electrons, and dxy + dx²−y² − (dxz + dyz)/2 − dz² is +0.04, with z along the axis of Vzz. These counts move charge from anions to cations, so they compare only between sites with like neighbours, and to about 0.03 electron. A positive imbalance makes Vzz more positive, but uneven p orbitals, which aren't counted, often outweigh it.", "Where the asymmetry is near 1, Vzz's sign and axis say little."]}, "run_times": {"this_property": ["r²SCAN+rVV10 single point with electric field gradients (16 atoms, 80 k-points): 17 s on 16 vCPUs (Intel Xeon).", "r²SCAN+rVV10 single point (16 atoms, 80 k-points): 21 s on 16 vCPUs (Intel Xeon).", "Together these used 10 vCPU-minutes."]}}